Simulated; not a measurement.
{"formula": "BaZnOS", "space_group": "Cmcm", "property": "surface energy and band edges", "of": {"face": "(0 1 0)", "termination": "S, with Ba at 1.09 Å beneath it as cut"}, "method": {"name": "r²SCAN on a slab, with HSE06 for the band edges that are marked so", "program": "dft", "known_error": "In our tests on ten faces, ionisation energies were on average 0.4 eV off in HSE06 and 0.8 in r²SCAN, and up to 1.1 and 1.7 too low (MgO), and seven faces' affinities 0.3 and 0.4 eV off on average, and up to 0.9 and 1.2; the surface energy is untested."}, "notes": ["The cut breaks 16.5 Ba–S (3.26 Å) bonds per nm², for the two new faces together.", "The slab is bare and stoichiometric. A learned potential (PET-OMat) chose its cut and starting positions, from which r²SCAN relaxed it, with its middle held. A reconstruction may have been missed.", "The remaining notes are on the crystal's structure and ground state.", "The gap in r²SCAN is typically 20 to 30% too narrow, by our tests."], "values": {"surface_energy_J_per_m2": 0.51, "ionisation_energy_eV": 5.72, "electron_affinity_eV": 3.03, "ionisation_energy_hse06_eV": 6.23, "electron_affinity_hse06_eV": 2.82, "gap_at_face_eV": 2.69, "tensile_surface_stress_averaged_over_directions_N_per_m": 0.7, "outer_atoms_move_out_from_slab_middle_A": {"S": -0.01}}, "structure": {"cell": {"a": 3.954, "b": 12.904, "c": 6.124}, "sites": [["Ba", "4c", 0, 0.3926, 0.25], ["Zn", "4c", 0, 0.0971, 0.25], ["O", "4a", 0, 0, 0], ["S", "4c", 0, 0.6918, 0.25]], "relaxed_in": "r²SCAN", "starting_structure": "a measured one from the Crystallography Open Database", "slab": {"atoms": 24, "thickness_A": 19.4, "surface_cell": {"a": 3.95, "b": 6.12, "gamma": 90.0}}}, "ground_state": {"method": "r²SCAN", "program": "dft", "energy_above_hull_meV_per_atom": 0, "magnetic_order": "none"}, "run_times": {"this_property": ["The learned potential PET-OMat, first guess at the structure, which DFT may not use (8 atoms): 10 s on 4 vCPUs (AMD EPYC).", "The learned potential PET-OMat, screening and relaxations of candidate slabs, 3 runs (at most 128 atoms): from 34 s (1 face) to 2.8 min (14 faces) on 16 vCPUs, summing to 4.5 min.", "r²SCAN relaxation in a fixed cell (16 atoms, 15 k-points, cell with vacuum, 4 steps): 19 s on 4 vCPUs (Intel Xeon 6975P-C).", "r²SCAN single point, 2 runs: 7 s (8 atoms, 96 k-points) and 16 s (16 atoms, 24 k-points, cell with vacuum) on 4 vCPUs (Intel Xeon).", "r²SCAN relaxation in a fixed cell, 5 runs (cell with vacuum): from 10 s (24 atoms, 15 k-points, 5 steps) to 54 s (64 atoms, 10 k-points, 6 steps) on 16 vCPUs (Intel Xeon), summing to 3.2 min.", "r²SCAN single point, 6 runs: from 17 s (16 atoms, 8 k-points, cell with vacuum) to 43 s (48 atoms, 4 k-points, cell with vacuum) on 4 vCPUs (Intel Xeon), summing to 2.7 min.", "r²SCAN single point, 4 runs (cell with vacuum): from 32 s (48 atoms, 12 k-points) to 36 s (72 atoms, 8 k-points) on 16 vCPUs (Intel Xeon), summing to 2.2 min.", "r²SCAN single point with band energies, 3 runs (cell with vacuum): from 24 s (24 atoms, 24 k-points, bands at 26 k-points) to 1.7 min (64 atoms, 12 k-points, bands at 21 k-points) on 16 vCPUs (Intel Xeon), summing to 3.0 min.", "r²SCAN single point with band energies, 2 runs (8 atoms, bands at 1 k-point): 6 s (48 k-points) and 7 s (72 k-points) on 4 vCPUs (Intel Xeon).", "HSE06 single point (8 atoms, 72 k-points): 11 s on 16 vCPUs (AMD EPYC).", "HSE06 single point, 3 runs (cell with vacuum): from 17 s (16 atoms, 8 k-points) to 2.2 min (48 atoms, 4 k-points) on 16 vCPUs (Intel Xeon), summing to 2.9 min.", "Together these used 4.5 vCPU-hours.", "These runs were for 3 cuts of its faces together."]}}